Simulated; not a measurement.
{"reaction": "GeMe4 + NH3 → GeMe3(NH2) + CH4", "what": "Exchange of Me in tetramethylgermane with NH3, in the gas", "ligands": {"Me": "methyl", "NH2": "amido"}, "about": "Each species is calculated as one uncharged molecule in vacuum, in its lowest form found, whatever its form in a real solid, liquid or vapour. Molecules are chosen to fill series, and some have never been made.", "series": ["Exchange of Me in MMe4 with NH3, in the gas", "Exchange of X in GeX4 with NH3, in the gas", "Exchange of Me in GeMe4 with a co-reactant, in the gas"], "method": {"program": "The DFT code, in Gaussian basis sets, with all electrons and scalar relativity (X2C).", "structures": "Shapes, conformers and spins were searched with the learned potential OrbMol-v2. The lowest few of each spin were then relaxed in PBE0-D3(BJ), which also gave the harmonic vibrations. That used x2c-TZVPPall on C and H, and the energies' basis on other atoms.", "energies": "Single points on those structures, each with a search for lower electronic states, in x2c-TZVPPall (quadruple zeta from K on) with added diffuse functions, and with no counterpoise correction. Open shells are unrestricted, and so is a singlet where that lowers it. Each species has the spin that is lowest in ωB97M-V, which is the main method. ωB97M(2) is a double hybrid.", "CCSD(T)": "On restricted Hartree–Fock orbitals, in x2c-TZVPPall, plus MP2's change on going to x2c-QZVPPall with added diffuse functions. Hf to Hg instead have cc-pwCVTZ-PP and cc-pwCVQZ-PP, with core potentials. The valence is correlated, with any shells just under it, and the rest is frozen. It isn't extrapolated to a complete basis.", "thermal_terms": "An ideal gas at 1 bar, of rigid rotors with PBE0-D3(BJ)'s unscaled harmonic vibrations. The entropy of modes under about 100 cm⁻¹ is damped by Grimme's formula. Only one conformer counts, so entropies and free energies of floppy molecules are rough. All the methods share these terms, and the spin–orbit shift.", "charges_and_bond_orders": "Intrinsic charges and spin populations come from the DFT code's own form of intrinsic atomic orbitals, and bond orders are Wiberg–Mayer indices in similar orbitals.", "spin_orbit_coupling": "Only degenerate radicals' first-order lowering is counted, from their PBE0 orbitals, or for a free atom from the DFT code's built-in PBE atom."}, "check_against_measurements": "This reaction counts as unchecked, as the check had too few cases like it. On 30 measured exchange enthalpies (nearly all the mean, per ligand, of replacing all of a centre's halides, methyls or hydrides with HF or water), ωB97M-V is off by a mean of 5 kJ/mol (11%), and passes the marks that were set beforehand.", "check_of_the_search": "Of 139 random reactions that were searched again, with 2.5 times the effort and other random starts, 0 of 263 species and 2 of 32 saddles came out over 4 kJ/mol lower. The largest fall in a barrier was 41 kJ/mol (13%). The reaction enthalpies moved by a mean of 0.1 kJ/mol (0.04%). That leaves out 1 whose repeat hadn't ended.", "products_less_reactants": {"enthalpy_at_298_K_kJ_per_mol": {"ωB97M-V": -23.6, "PBE0-D3(BJ)": -21.2, "r²SCAN-D4": -25.7, "ωB97M(2)": -24.8, "CCSD(T)": -24.1}, "agreement": "The 5 values agree on its sign. They span 5 kJ/mol, or 19% of ωB97M-V's.", "its_parts_kJ_per_mol": {"ωB97M-V electronic energy": -22.1, "spin–orbit shift": 0.0, "PBE0-D3(BJ) zero-point energy": -1.2, "heating to 298 K": -0.3}, "PBE0-D3(BJ)_entropy_at_298_K_J_per_mol_K": 12, "ωB97M-V_Gibbs_energy_at_1_bar_kJ_per_mol": {"298 K": -27, "500 K": -29, "700 K": -32}, "D3(BJ)_dispersion's_part_of_PBE0's_value_kJ_per_mol": 1.2}, "barrier": {"path": "One step, in the reactant's spin, in which one molecule of the co-reactant binds to the centre, and passes a hydrogen to the leaving ligand's donor atom. No other mechanism was searched, and one may be faster. Any complex of the two reactants isn't calculated here. Where a Lewis acid meets a base such as NH3 or H2O, the barrier from their complex can be higher by 100 kJ/mol or more.", "search": "It's the lowest found in 16 tries with the learned potential OrbMol-v2, refined in PBE0-D3(BJ). Only the potential's own saddle, which lies close by, was followed downhill to both sides.", "check_against_measurements": "This kind of step is unchecked, as the check had no such case. A check on 9 measured activation energies (of β-hydride elimination from alkyls of B, Al and Ga, and of the decay of SiH4, Si2H6 and GeH4) missed its marks, as only 5 gave a saddle in PBE0. With ωB97M-V added for such saddles, 9 of the same cases give one, and ωB97M-V is off by a mean of 10 kJ/mol (6.3%), and most on Si2H6, whose saddle lies under its products. Its changes between like molecules are 83% off, and too few are clear for a verdict.", "from_the_separate_reactants_to_the_saddle_without_tunnelling": {"enthalpy_at_298_K_kJ_per_mol": {"ωB97M-V": 228.7, "PBE0-D3(BJ)": 218.7, "r²SCAN-D4": 215.6, "ωB97M(2)": 234.6, "CCSD(T)": 236.1}, "agreement": "The 5 values agree on its sign. They span 20 kJ/mol, or 9% of ωB97M-V's.", "its_parts_kJ_per_mol": {"ωB97M-V electronic energy": 236.8, "spin–orbit shift": 0.0, "PBE0-D3(BJ) zero-point energy": -4.4, "heating to 298 K": -3.7}, "PBE0-D3(BJ)_entropy_at_298_K_J_per_mol_K": -130, "ωB97M-V_Gibbs_energy_at_1_bar_kJ_per_mol": {"298 K": 267, "500 K": 295, "700 K": 322}, "D3(BJ)_dispersion's_part_of_PBE0's_value_kJ_per_mol": -11.6}, "saddle_in_PBE0-D3(BJ)": {"imaginary_wavenumber_cm⁻¹": 570, "breaking": [{"bond": "N–H", "length_Å": 1.098, "order": 0.64}, {"bond": "Ge–C", "length_Å": 2.586, "order": 0.29}], "forming": [{"bond": "C–H", "length_Å": 1.696, "order": 0.21}, {"bond": "Ge–N", "length_Å": 2.038, "order": 0.54}], "moving_hydrogen's_intrinsic_charge_e": 0.32, "centre's_intrinsic_charge_e": 1.11, "atoms_Å": "Ge 0.000 0.000 0.000; C -1.885 -1.668 0.592; H -2.592 -0.966 0.137; H -2.259 -1.852 1.609; H -1.990 -2.610 0.036; C -0.998 1.246 1.111; H -0.862 0.978 2.159; H -0.627 2.261 0.959; H -2.060 1.192 0.885; C 1.770 0.887 -0.198; H 2.214 1.127 0.771; H 1.644 1.823 -0.747; H 2.475 0.266 -0.755; C -0.489 -0.406 -1.838; H -1.569 -0.472 -1.944; H -0.060 -1.370 -2.116; H -0.085 0.358 -2.504; N 0.783 -1.570 1.037; H -0.266 -1.893 1.042; H 1.184 -1.351 1.942; H 1.417 -2.169 0.519"}}, "rates": {"method": "Transition-state theory for this one path, with no tunnelling or recrossing, for a free precursor molecule in 100 Pa of the co-reactant. It's capped where the step or its reverse would outrun the collisions of hard spheres 5 Å across. Where the two bind by over about 90 kJ/mol, most of the precursor can be held as their complex, and reacts more slowly than this. It's the forward rate alone, in the high-pressure limit, so a small molecule at a reactor's pressure can be far slower, and a surface far faster. The rates aren't checked against measurements, and an error of 10 kJ/mol changes one 8-fold at 300 °C. The methods share their entropies, whose error can be tenfold too, and isn't in the spread.", "200 °C": {"log10_of_the_rate_per_s": {"ωB97M-V": -22.2, "PBE0-D3(BJ)": -21.1, "r²SCAN-D4": -20.7, "ωB97M(2)": -22.8, "CCSD(T)": -23.0}, "spread_across_methods_in_powers_of_ten": 2.3, "in_ωB97M-V": {"set_by": "the saddle", "ΔH_kJ_per_mol": 230, "log10_of_the_prefactor_of_exp(−ΔH/RT)_per_s": 3.2}}, "300 °C": {"log10_of_the_rate_per_s": {"ωB97M-V": -17.7, "PBE0-D3(BJ)": -16.8, "r²SCAN-D4": -16.5, "ωB97M(2)": -18.2, "CCSD(T)": -18.4}, "spread_across_methods_in_powers_of_ten": 1.9, "in_ωB97M-V": {"set_by": "the saddle", "ΔH_kJ_per_mol": 231, "log10_of_the_prefactor_of_exp(−ΔH/RT)_per_s": 3.3}}, "400 °C": {"log10_of_the_rate_per_s": {"ωB97M-V": -14.6, "PBE0-D3(BJ)": -13.8, "r²SCAN-D4": -13.5, "ωB97M(2)": -15.0, "CCSD(T)": -15.1}, "spread_across_methods_in_powers_of_ten": 1.6, "in_ωB97M-V": {"set_by": "the saddle", "ΔH_kJ_per_mol": 232, "log10_of_the_prefactor_of_exp(−ΔH/RT)_per_s": 3.4}}}, "species": [{"species": "GeMe4", "name": "tetramethylgermane", "formula": "C4H12Ge", "spin": "singlet", "starts_relaxed": {"by the learned potential": 16, "by DFT, until clearly higher": 1}, "in_PBE0-D3(BJ)": {"bonds_to_the_centre": [{"ligand": "Me", "count": 4, "distances_Å": {"Ge–C": 1.952}, "bond_order": 0.91, "relaxed_force_constant_N_per_m": 257, "ligand's_intrinsic_charge_e": -0.26}], "angles_degrees": {"C–Ge–C": [109]}, "centre's_charge_e": {"intrinsic": 1.03, "Bader": 1.61}, "dipole_moment_D": 0.0, "highest_filled_level_eV": -8.04, "orbital_gap_eV": 7.77, "zero_point_energy_kJ_per_mol": 383.7, "entropy_at_298_K_J_per_mol_K": 376, "strongest_harmonic_infrared_bands_[cm⁻¹,km/mol]": [[607, 85], [839, 205], [1258, 52], [3053, 42], [3143, 88]], "atoms_Å": "Ge 0.000 0.000 0.000; C -0.846 -1.378 1.094; H -1.859 -1.577 0.743; H -0.900 -1.059 2.136; H -0.277 -2.307 1.048; C -1.043 1.646 0.105; H -1.100 1.998 1.136; H -0.585 2.429 -0.500; H -2.059 1.482 -0.258; C 1.809 0.332 0.656; H 1.784 0.671 1.692; H 2.300 1.100 0.055; H 2.408 -0.578 0.606; C 0.081 -0.601 -1.855; H -0.921 -0.793 -2.240; H 0.662 -1.522 -1.935; H 0.551 0.157 -2.483"}}, {"species": "NH3", "name": "ammonia", "formula": "H3N", "smiles": "N", "spin": "singlet"}, {"species": "GeMe3(NH2)", "name": "aminotrimethylgermane", "formula": "C3H11GeN", "spin": "singlet", "starts_relaxed": {"by the learned potential": 24, "by DFT, until clearly higher": 1}, "in_PBE0-D3(BJ)": {"bonds_to_the_centre": [{"ligand": "Me", "count": 2, "distances_Å": {"Ge–C": 1.944}, "bond_order": 0.9, "relaxed_force_constant_N_per_m": 264, "ligand's_intrinsic_charge_e": -0.25}, {"ligand": "Me", "count": 1, "distances_Å": {"Ge–C": 1.955}, "bond_order": 0.86, "relaxed_force_constant_N_per_m": 250, "ligand's_intrinsic_charge_e": -0.28}, {"ligand": "NH2", "count": 1, "distances_Å": {"Ge–N": 1.85}, "bond_order": 0.88, "relaxed_force_constant_N_per_m": 302, "ligand's_intrinsic_charge_e": -0.35}], "angles_degrees": {"C–Ge–C": [110, 112], "C–Ge–N": [106, 113]}, "centre's_charge_e": {"intrinsic": 1.14, "Bader": 1.76}, "dipole_moment_D": 1.03, "highest_filled_level_eV": -6.87, "orbital_gap_eV": 6.52, "zero_point_energy_kJ_per_mol": 355.6, "entropy_at_298_K_J_per_mol_K": 394, "strongest_harmonic_infrared_bands_[cm⁻¹,km/mol]": [[563, 80], [577, 75], [605, 42], [839, 115], [3143, 43]], "atoms_Å": "Ge 0.000 0.000 0.000; C 0.368 0.158 1.902; H -0.515 -0.117 2.478; H 1.189 -0.502 2.189; H 0.649 1.181 2.154; C 1.587 0.491 -1.031; H 1.862 1.530 -0.842; H 1.399 0.374 -2.099; H 2.430 -0.144 -0.756; C -1.513 1.091 -0.546; H -2.397 0.818 0.029; H -1.299 2.149 -0.385; H -1.728 0.944 -1.606; N -0.520 -1.754 -0.271; H -0.788 -1.961 -1.224; H 0.172 -2.436 0.006"}}, {"species": "CH4", "name": "methane", "formula": "CH4", "smiles": "C", "spin": "singlet"}], "run_times": ["search over shapes, conformers and spins, with the learned potential OrbMol-v2, 4 runs (4 to 17 atoms): 11 to 69 s each on 4 vCPUs (AMD EPYC).", "PBE0-D3(BJ) relaxations and vibrations, in the DFT code, 2 runs (16 to 17 atoms): 48 to 92 s each on 8 vCPUs (AMD EPYC).", "single points in four functionals, with PBE0's charges and bond orders, in the DFT code, 3 runs (16 to 21 atoms): 53 to 110 s each on 8 vCPUs (AMD EPYC).", "PBE0-D3(BJ) relaxations and vibrations, in the DFT code, 2 runs (4 to 5 atoms): 7 s each on 4 vCPUs (AMD EPYC).", "single points in four functionals, with PBE0's charges and bond orders, in the DFT code, 2 runs (4 to 5 atoms): 14 to 15 s each on 4 vCPUs (AMD EPYC).", "CCSD(T) in a triple-zeta basis, and MP2 in a quadruple-zeta one, in the DFT code, 3 runs (16 to 21 atoms): 56 to 273 s each on 16 vCPUs (AMD EPYC).", "CCSD(T) in a triple-zeta basis, and MP2 in a quadruple-zeta one, in the DFT code, 2 runs (4 to 5 atoms): 3 to 5 s each on 4 vCPUs (AMD EPYC).", "search for the saddle point, with the learned potential OrbMol-v2 (21 atoms): 456 s on 4 vCPUs (AMD EPYC).", "PBE0-D3(BJ) saddle search and vibrations, in the DFT code (21 atoms): 81 s on 8 vCPUs (AMD EPYC)."]}